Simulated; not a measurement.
{"formula": "CdP2", "space_group": "P4_32_12", "property": "relaxed structure and ground state", "method": {"name": "PBE0", "program": "dft", "in_general": "The crystal is relaxed with density functional theory in a plane-wave PAW code, using PBE0, a hybrid functional with a quarter of exact exchange, with spin. DFT starts from a learned potential's guess (PET-MAD or PET-OMat) where that lies near the starting structure, and from the starting structure too where the guess goes far. A few collinear magnetic orders are tried wherever a moment survives, and the relaxation keeps the starting symmetry unless such an order lowers it. All this is at 0 K, for perfectly ordered crystals, without zero-point energy, spin–orbit coupling, a Hubbard U or long-range dispersion forces. Here r²SCAN relaxes each crystal first and searches its magnetic orders. PBE0 then relaxes it again on a coarser k-mesh, and its energy is corrected to the usual mesh by the change that r²SCAN shows between the two. In HSE06, where we tested it, that leaves an error of about 2 meV per atom in an insulator, and up to 20 in a metal. Where both functionals give a crystal no moments and a gap of over 0.15 eV, and r²SCAN shows that the coarser mesh displaces its structure, that is corrected in the same way.", "caveats": ["Here k is in the reciprocal axes of the conventional cell. PBE0 is meant for wide gaps. In our tests, those that it put under 5 eV were 0.5 eV too wide on average, though ZnO's and AgCl's were a little too narrow."]}, "structure": {"cell": {"a": 5.318, "c": 19.842}, "sites": [["Cd", "8b", 0.1296, 0.3463, 0.2014], ["P", "8b", 0.0178, 0.0242, 0.6258], ["P", "8b", 0.1917, 0.7116, 0.4345]], "relaxed_in": "PBE0", "starting_structure": "a calculated one from the Materials Project", "before_relaxation": {"space_group": "P4_32_12", "cell": {"a": 5.316, "c": 19.846}, "sites": [["Cd", "8b", 0.127, 0.3465, 0.2016], ["P", "8b", 0.0197, 0.0243, 0.626], ["P", "8b", 0.1925, 0.7142, 0.4345]]}}, "values": {"volume_Å3_per_atom": 23.38, "density_g_per_cm3": 4.13, "formation_energy_eV_per_atom": -0.203, "band_gap_eV": 2.81, "least_direct_gap_eV": 2.97, "magnetic_order": "none"}, "notes_on_the_results": {"notes": ["Relaxed CdP₂: space group P4_32_12, 24 atoms in the primitive cell, 23.38 Å³ per atom, 4.13 g/cm³", "Neighbours: Cd has 4 P (1 at 2.56 and 3 at 2.60 Å) [CdP₄ tetrahedron, angles 99 to 125°]. P1 has 2 P at 2.17 and 2.21 Å (111° apart) and 2 Cd at 2.60 Å. P2 has 2 P at 2.17 and 2.21 Å (110° apart) and 2 Cd at 2.56 and 2.60 Å.", "Formation energy: −0.203 eV per atom, from hcp Cd (space group P6_3/mmc) and black P (space group Cmce; measured enthalpies usually start from red P or else from white P, which lies higher).", "Magnetism: no moments.", "r²SCAN had relaxed the crystal to 23.38 Å³ per atom.", "Band gap (PBE0): 2.81 eV, indirect, from a point near k = (0.27, 0.27, 0) to a point near k = (0.07, 0.07, 0). The least direct gap is 2.97 eV, at a point near k = (0.04, 0.04, 0). On this structure r²SCAN's gap is 1.66 eV, and its least direct gap is 1.80 eV. Here k is in the reciprocal axes of the conventional cell. PBE0 is meant for wide gaps. In our tests, those that it put under 5 eV were 0.5 eV too wide on average, though ZnO's and AgCl's were a little too narrow."]}, "run_times": {"this_calculation": ["r²SCAN single point, 4 runs (24 atoms): from 14 s (16 k-points) to 59 s (18 k-points, spin-polarised) on 4 vCPUs (AMD EPYC), summing to 2.1 min.", "r²SCAN relaxation (24 atoms, 18 k-points, 5 steps): 62 s on 4 vCPUs (AMD EPYC).", "PBE0 relaxation (24 atoms, 16 k-points, 4 steps): 3.6 min on 16 vCPUs (AMD EPYC).", "r²SCAN single point with band energies, 2 runs (24 atoms, 18 k-points): 10 s (bands at 15 k-points) and 32 s (bands at 24 k-points) on 16 vCPUs.", "r²SCAN single point with band energies, 2 runs (24 atoms, 18 k-points, bands at 10 k-points): 28 to 37 s each on 4 vCPUs (AMD EPYC).", "PBE0 single point with band energies (24 atoms, 18 k-points, bands at 4 k-points): 2.4 min on 16 vCPUs (AMD EPYC).", "Together these used 2.0 vCPU-hours."]}}